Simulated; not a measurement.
{"formula": "Tl3RhPa2Se6", "space_group": "C2/m", "property": "band gap", "method": {"name": "HSE06, without phonons or spin–orbit coupling", "program": "The DFT code, with its own PAW data", "known_error": "We have no test on such magnets, and in our tests on four magnetic dioxides of actinides HSE06 missed the measured gap by 0.3 eV on average."}, "notes": ["Spin–orbit coupling, which is left out, may narrow or close this gap.", "In our tests on 202 insulators with thallium, it took 0.15 eV off the gap in the median, and up to 1.0.", "HSE06 with spin–orbit coupling isn't set up here for magnets.", "The remaining notes are on the crystal's structure and ground state.", "Few compounds of Pa have been made, so a missing competing phase is likelier than usual.", "A partly filled 5f shell has several states in r²SCAN, and a calculation can end in one that is up to 0.1 eV per atom above the lowest, with another gap and another ranking of the magnetic orders.", "r²SCAN puts the filled 5f levels of protactinium too high and the empty ones too low, which can close a gap, and then makes its magnetic order unreliable.", "r²SCAN+rVV10 can give a metal moments that are too large, or that the real one lacks, and can choose the wrong order."], "caution": "Some of these results are doubtful; see the notes after them.", "structure": {"cell": {"a": 17.645, "b": 3.955, "c": 8.876, "beta": 100.77}, "sites": [["Tl", "2a", 0, 0, 0], ["Tl", "4i", 0.3417, 0, 0.9121], ["Rh", "2c", 0, 0, 0.5], ["Pa", "4i", 0.3587, 0, 0.429], ["Se", "4i", 0.1731, 0, 0.8089], ["Se", "4i", 0.1866, 0, 0.3682], ["Se", "4i", 0.4946, 0, 0.6819]], "relaxed_in": "r²SCAN+rVV10", "starting_structure": "a calculated one from the Alexandria database"}, "values": {"band_gap_eV": 0.44, "gap_type": null, "least_direct_gap_eV": null, "band_gap_with_spin_orbit_eV": null, "sizes_of_the_largest_moments_within_atomic_spheres_μB": {"Pa": 0.95}}, "ground_state": {"method": "r²SCAN+rVV10", "program": "dft", "energy_above_hull_meV_per_atom": 24, "band_gap_eV": 0.0, "band_gap_with_spin_orbit_eV": 0.0, "magnetic_order": "ferromagnetic", "kind_of_order_is_decided_in_this_method": false}, "notes_on_the_results": {"notes": ["By itself the majority spin has a gap of 0.44 eV, and the minority spin one of 0.70.", "The band edges were sought over the whole zone, but the least direct gap wasn't.", "HSE06's state is the lowest that the DFT code found in a search among other orbitals, spin states and valences, in the ground state's cell and magnetic order.", "It lies 3.4 meV per atom below the state that HSE06 reaches without a search, which has no gap.", "Its electrons have less symmetry than the structure, which wasn't relaxed in that state.", "A distortion would probably widen the gap.", "The search can miss a lower state, and doesn't try orders of the charges or orbitals that need a larger cell.", "The gap is from a k-mesh of 60 points, and changes by under 1% on one of 156.", "HSE06 can hold up moments and open a false gap in a compound of a 4d or 5d metal that is really a metal, as many ruthenates and molybdates are.", "The remaining notes are on the crystal's structure and ground state.", "The ground state's moments on protactinium are the spins alone, without the orbital moments that spin–orbit coupling brings. The real moments on protactinium, and their order, may be quite different, or they may vanish.", "The magnetic order is undecided, since the lowest states are too close to rank with confidence.", "Spin–orbit coupling takes the ground state's density of states at the Fermi level from 0.38 to 0.47 per eV per atom."]}, "run_times": {"this_property": ["HSE06 single point (12 atoms, 60 k-points, spin-polarised): 82 s on 16 vCPUs (Intel Xeon).", "HSE06 search for a lower state of the electrons (12 atoms, 60 k-points, spin-polarised): 19 min on 16 vCPUs (Intel Xeon).", "HSE06 single point with a search for the band edges (12 atoms, 60 k-points, spin-polarised): 58 s on 16 vCPUs (Intel Xeon).", "HSE06 single point with a search for the band edges, on a denser k-mesh (12 atoms, 156 k-points, spin-polarised): 4.0 min on 16 vCPUs (Intel Xeon).", "Together these used 6.7 vCPU-hours."]}}